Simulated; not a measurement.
{"formula": "La3MnAlS7", "space_group": "P6_3", "property": "effective masses", "method": {"name": "r²SCAN without spin–orbit coupling or phonons, as the bare bands' conductivity masses, averaged over each edge's carriers at 300 K", "program": "The DFT code and BoltzTraP2 26.3.1"}, "notes": ["A carrier's mass is the harmonic mean over directions.", "The distance to the next band is the least at one k-point, among the states within 0.1 eV of the edge.", "Spin–orbit coupling splits a degenerate valence top, and can make the holes' density-of-states mass lighter.", "The moments are held in their order, which a real crystal may have lost at 300 K. Another order, even of nearly the same energy, can halve or double a heavy mass.", "Coordinates of k are in the reciprocal axes of the conventional cell.", "The remaining notes are on the crystal's structure and ground state.", "r²SCAN can choose the wrong magnetic order, or give one to a crystal that really has none."], "caution": "Some of these results are doubtful; see the notes after them.", "values": {"electron_mass_mₑ": 6.0, "electron_masses_by_direction_mₑ": {"in the ab plane": 15, "along c": 2.7}, "electron_density_of_states_mass_mₑ": 9.2, "effective_density_of_conduction_states_at_300_K_per_cm3": 7e+20, "conduction_bottom_at": "near k = (0.32, 0.32, 0.5)", "distance_to_the_next_conduction_band_of_its_spin_eV": 0.0, "hole_mass_mₑ": 5.2, "hole_masses_by_direction_mₑ": {"in the ab plane": 5.2, "along c": 5.2}, "hole_density_of_states_mass_mₑ": 7.4, "effective_density_of_valence_states_at_300_K_per_cm3": 5e+20, "valence_top_at": "A", "distance_to_the_next_valence_band_of_its_spin_eV": 0.0}, "structure": {"cell": {"a": 10.261, "c": 6.063}, "sites": [["La", "6c", 0.1379, 0.3749, 0], ["Mn", "2a", 0, 0, 0.2812], ["Al", "2b", "1/3", "2/3", 0.4196], ["S", "2b", "1/3", "2/3", 0.785], ["S", "6c", 0.087, 0.2332, 0.5392], ["S", "6c", 0.1033, 0.5843, 0.2739]], "relaxed_in": "r²SCAN", "starting_structure": "a calculated one from the Materials Project"}, "ground_state": {"method": "r²SCAN", "program": "dft", "energy_above_hull_meV_per_atom": 0, "magnetic_order": "antiferromagnetic"}, "notes_on_the_results": {"notes": ["Two bands of one spin meet at the valence top.", "HSE06 puts the conduction bottom near k = (0.3, 0.3, 0), so the electrons' masses may differ from these.", "The remaining notes are on the crystal's structure and ground state.", "Without a U, the gap in r²SCAN of a compound with moments on an open d shell can be several times too narrow."], "on_the_method": {"known_error": "We have no test on magnets or on bands as narrow as its electrons' and holes', whose masses depend strongly on the functional, and whose real carriers often hop as small polarons."}}, "run_times": {"this_property": ["r²SCAN single point with band energies, 6 runs (24 atoms, 72 k-points, spin-polarised): from 43 s (bands at 2 k-points) to 7.7 min (bands at 320 k-points) on 16 vCPUs (AMD EPYC), summing to 25 min.", "BoltzTraP2, band interpolation and Boltzmann transport (24 atoms, 14 bands, 427 irreducible k-points): 7 s on 4 vCPUs (AMD EPYC).", "Together these used 6.7 vCPU-hours."]}}